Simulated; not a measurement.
{"series": "cyclo[CH(SiCl2)CHCHCHCH]* → (Cp)* + SiCl2* (Cp is cyclopentadienyl, C5H5), on the clean faces of conductors", "what_changes": "the face", "about": "These values are gathered from the members' own records, and the series may have further members that aren't given here. A pair of members is compared in the methods that have both. The methods disagree on it if two put it in opposite orders, each by more than any stated margin, and it's otherwise too close to tell if one is within that margin. Signs are counted likewise. A percentage is null where the mean size is within the margin. Agreement between methods doesn't show that they're right.", "quantities": [{"quantity": "the reaction's energy, in eV", "methods_and_checks": ["Plane-wave PAW DFT. rev-vdW-DF2 made the structures and vibrations, from starts that learned potentials proposed, and r²SCAN+rVV10, optB88-vdW and RPBE are single points on those structures. optB88-vdW is close kin to rev-vdW-DF2, so their agreement shows little, and RPBE has no dispersion, so it binds large fragments too weakly. A star marks what is adsorbed. Each fragment is alone in its cell on a clean face, where a film that grows is crowded and rough. Energies are electronic, with no zero-point energy unless they say so. Against 9 binding energies of H, O and small molecules on Ru, Rh and Ir, derived from measurements, the mean absolute error was 0.33 eV (29% of the mean size) in rev-vdW-DF2, 0.49 (43%) in r²SCAN+rVV10, 0.33 (29%) in optB88-vdW and 0.29 (25%) in RPBE. In rev-vdW-DF2, all of them were too strong. RPBE's error is mostly that of NH₃ and two alkanes, which it binds too weakly or not at all. In rev-vdW-DF2, 7 differences between them of over 0.2 eV (0.61 on average) were 25% off, and 100% had the right sign. So rev-vdW-DF2 missed our pass mark (0.2 eV and 25%, with differences under 50% off and 85% right in sign). Trends between faces are barely tested. No measured case had a halogen, a precursor or a large ligand, or was on Mo or a compound."], "members": [{"member": "C49-TiSi₂(021)", "rev-vdW-DF2": 0.05, "r²SCAN+rVV10": -0.04, "optB88-vdW": 0.02, "RPBE": -0.07}, {"member": "C54-TiSi₂(111)", "note": "(Cp)* moves an atom of the slab by 1.39 Å, so it doesn't simply lie on the face as that was cut.", "rev-vdW-DF2": -0.09, "r²SCAN+rVV10": -0.1, "optB88-vdW": -0.11, "RPBE": -0.21}, {"member": "C54-TiSi₂(131)", "rev-vdW-DF2": -1.27, "r²SCAN+rVV10": -1.38, "optB88-vdW": -1.27, "RPBE": -1.45}, {"member": "CoSi(100)", "rev-vdW-DF2": 0.27, "r²SCAN+rVV10": 0.23, "optB88-vdW": 0.36, "RPBE": 0.22}, {"member": "CoSi₂(110)", "rev-vdW-DF2": 0.34, "r²SCAN+rVV10": 0.36, "optB88-vdW": 0.3, "RPBE": 0.2}, {"member": "CoSi₂(111)", "rev-vdW-DF2": 0.05, "r²SCAN+rVV10": -0.01, "optB88-vdW": 0.12, "RPBE": -0.17}, {"member": "CsCl-type RuSi(110)", "rev-vdW-DF2": 0.37, "r²SCAN+rVV10": 0.44, "optB88-vdW": 0.36, "RPBE": 0.16}, {"member": "HfSi(210)", "rev-vdW-DF2": -0.42, "r²SCAN+rVV10": -0.35, "optB88-vdW": -0.37, "RPBE": -0.38}, {"member": "IrSi(011)", "rev-vdW-DF2": 0.39, "r²SCAN+rVV10": 0.39, "optB88-vdW": 0.34, "RPBE": -0.09}, {"member": "MnP-type RhSi(011)", "rev-vdW-DF2": 0.65, "r²SCAN+rVV10": 0.77, "optB88-vdW": 0.59, "RPBE": 0.2}, {"member": "Mo₃Si(110)", "rev-vdW-DF2": 0.47, "r²SCAN+rVV10": 0.5, "optB88-vdW": 0.41, "RPBE": 0.13}, {"member": "Mo₅Si₃(110)", "rev-vdW-DF2": 0.33, "r²SCAN+rVV10": 0.37, "optB88-vdW": 0.34, "RPBE": 0.21}, {"member": "NbSi₂(10-12)", "rev-vdW-DF2": 0.29, "r²SCAN+rVV10": 0.25, "optB88-vdW": 0.23, "RPBE": -0.28}, {"member": "NiSi(010)", "rev-vdW-DF2": -0.15, "r²SCAN+rVV10": -0.33, "optB88-vdW": -0.11, "RPBE": -0.34}, {"member": "NiSi(111)", "rev-vdW-DF2": -0.2, "r²SCAN+rVV10": -0.24, "optB88-vdW": -0.3, "RPBE": -0.5}, {"member": "NiSi₂(111)", "rev-vdW-DF2": 0.69, "r²SCAN+rVV10": 0.9, "optB88-vdW": 0.67, "RPBE": 0.37}, {"member": "PtSi(011)", "rev-vdW-DF2": 0.64, "r²SCAN+rVV10": 0.72, "optB88-vdW": 0.71, "RPBE": 0.34}, {"member": "ScSi(010)", "rev-vdW-DF2": -1.23, "r²SCAN+rVV10": -1.15, "optB88-vdW": -1.21, "RPBE": -1.17}, {"member": "TaSi₂(10-12)", "rev-vdW-DF2": 0.51, "r²SCAN+rVV10": 0.47, "optB88-vdW": 0.45, "RPBE": 0.0}, {"member": "TiSi(210)", "rev-vdW-DF2": -0.32, "r²SCAN+rVV10": -0.21, "optB88-vdW": -0.26, "RPBE": -0.28}, {"member": "Ti₅Si₃(0001)", "note": "cyclo[CH(SiCl2)CHCHCHCH]* has no spin in r²SCAN+rVV10, which would make the slab a stronger magnet. Its energy includes rev-vdW-DF2's change with spin less the clean slab's, of -0.06 eV. cyclo[CH(SiCl2)CHCHCHCH]* had the program's warning on its electronic state: changed order, unconfirmed state. (Cp)* has no spin in r²SCAN+rVV10, which would make the slab a stronger magnet. Its energy includes rev-vdW-DF2's change with spin less the clean slab's, of -0.02 eV. (Cp)* had the program's warning on its electronic state: unconfirmed state. SiCl2* has no spin in r²SCAN+rVV10, which would make the slab a stronger magnet. Its energy includes rev-vdW-DF2's change with spin less the clean slab's, of -0.01 eV. SiCl2* had the program's warning on its electronic state: unconfirmed state.", "rev-vdW-DF2": -1.21, "r²SCAN+rVV10": -1.21, "optB88-vdW": -1.31, "RPBE": -1.3}, {"member": "ZrSi₂(021)", "rev-vdW-DF2": -0.34, "r²SCAN+rVV10": -0.35, "optB88-vdW": -0.34, "RPBE": -0.55}, {"member": "hexagonal MoSi₂(10-11)", "rev-vdW-DF2": 0.44, "r²SCAN+rVV10": 0.46, "optB88-vdW": 0.4, "RPBE": 0.19}, {"member": "tetragonal MoSi₂(110)", "rev-vdW-DF2": 0.55, "r²SCAN+rVV10": 0.45, "optB88-vdW": 0.58, "RPBE": 0.41}, {"member": "tetragonal MoSi₂(112)", "note": "cyclo[CH(SiCl2)CHCHCHCH]* moves an atom of the slab by 1.02 Å, so it doesn't simply lie on the face as that was cut. (Cp)* moves an atom of the slab by 1.29 Å, so it doesn't simply lie on the face as that was cut.", "rev-vdW-DF2": 0.63, "r²SCAN+rVV10": 0.61, "optB88-vdW": 0.57, "RPBE": 0.27}, {"member": "δ-Ni₂Si(100)", "rev-vdW-DF2": 0.27, "r²SCAN+rVV10": 0.26, "optB88-vdW": 0.37, "RPBE": 0.26}], "agreement": {"margin": 0.05, "all methods but RPBE": {"on_each_member's_sign": {"agree": 24, "disagree": 0, "too_close_to_tell": 2}, "on_each_pair's_order": {"agree": 271, "disagree": 4, "too_close_to_tell": 50}}, "all methods": {"on_each_member's_sign": {"agree": 21, "disagree": 3, "too_close_to_tell": 2}, "on_each_pair's_order": {"agree": 246, "disagree": 32, "too_close_to_tell": 47}}, "r²SCAN+rVV10 against rev-vdW-DF2": {"on_each_member's_sign": {"agree": 24, "disagree": 0, "too_close_to_tell": 2}, "on_each_pair's_order": {"agree": 289, "disagree": 1, "too_close_to_tell": 35}, "mean_difference": 0.00385, "mean_absolute_difference_as_percent_of_the_mean_size": 13.1, "mean_absolute_difference_in_changes_between_members_as_percent_of_their_mean_size": 14.9}, "optB88-vdW against rev-vdW-DF2": {"on_each_member's_sign": {"agree": 24, "disagree": 0, "too_close_to_tell": 2}, "on_each_pair's_order": {"agree": 278, "disagree": 2, "too_close_to_tell": 45}, "mean_difference": -0.00654, "mean_absolute_difference_as_percent_of_the_mean_size": 10.3, "mean_absolute_difference_in_changes_between_members_as_percent_of_their_mean_size": 10.7}, "RPBE against rev-vdW-DF2": {"on_each_member's_sign": {"agree": 21, "disagree": 2, "too_close_to_tell": 3}, "on_each_pair's_order": {"agree": 252, "disagree": 28, "too_close_to_tell": 45}, "mean_difference": -0.213, "mean_absolute_difference_as_percent_of_the_mean_size": 47.8, "mean_absolute_difference_in_changes_between_members_as_percent_of_their_mean_size": 31.8}}}, {"quantity": "the barrier, as the rise from the reactants to the highest of them, the top and the products, in eV", "methods_and_checks": ["Plane-wave PAW DFT. rev-vdW-DF2 made the structures and vibrations, from starts that learned potentials proposed, and r²SCAN+rVV10, optB88-vdW and RPBE are single points on those structures. optB88-vdW is close kin to rev-vdW-DF2, so their agreement shows little, and RPBE has no dispersion, so it binds large fragments too weakly. A star marks what is adsorbed. Each fragment is alone in its cell on a clean face, where a film that grows is crowded and rough. Energies are electronic, with no zero-point energy unless they say so. Against 15 barriers of small molecules on Ru, Rh, Ir and NiAl, derived from measurements (three are those of functionals that match molecular beams, one of them RPBE), the mean absolute error was 0.41 eV (46% of the mean size) in rev-vdW-DF2, 0.50 (55%) in r²SCAN+rVV10, 0.35 (39%) in optB88-vdW and 0.16 (18%) in RPBE. On average rev-vdW-DF2 put the 7 from the gas 0.56 eV (77%) too low, the 5 splittings on the surface 0.29 eV (31%) too low and the 3 recombinations 0.28 eV (22%) too high. In rev-vdW-DF2, 29 differences between them of over 0.2 eV (0.87 on average) were 58% off, and 86% had the right sign. So rev-vdW-DF2 missed our pass mark (0.2 eV and 25%, with differences under 50% off and 85% right in sign). RPBE met it. Trends between faces are barely tested. No measured case had a halogen, a precursor or a large ligand, or was on Mo or a silicide."], "members": [{"member": "C49-TiSi₂(021)", "rev-vdW-DF2": 0.63, "r²SCAN+rVV10": 0.74, "optB88-vdW": 0.61, "RPBE": 0.75}, {"member": "C54-TiSi₂(111)", "note": "(Cp)* moves an atom of the slab by 1.39 Å, so it doesn't simply lie on the face as that was cut.", "rev-vdW-DF2": 0.35, "r²SCAN+rVV10": 0.42, "optB88-vdW": 0.38, "RPBE": 0.49}, {"member": "C54-TiSi₂(131)", "r²SCAN+rVV10": 0.84, "optB88-vdW": 0.75, "RPBE": 0.69}, {"member": "CoSi(100)", "rev-vdW-DF2": 0.64, "r²SCAN+rVV10": 0.7, "optB88-vdW": 0.61, "RPBE": 0.47}, {"member": "CoSi₂(110)", "note": "On a rigid slab the saddle has no imaginary mode, so its lowest one is left out of the rates.", "rev-vdW-DF2": 0.82, "r²SCAN+rVV10": 0.84, "optB88-vdW": 0.8, "RPBE": 0.91}, {"member": "CoSi₂(111)", "rev-vdW-DF2": 0.43, "r²SCAN+rVV10": 0.42, "optB88-vdW": 0.51, "RPBE": 0.38}, {"member": "CsCl-type RuSi(110)", "rev-vdW-DF2": 0.98, "r²SCAN+rVV10": 1.05, "optB88-vdW": 0.95, "RPBE": 0.86}, {"member": "HfSi(210)", "rev-vdW-DF2": 0.47, "r²SCAN+rVV10": 0.59, "optB88-vdW": 0.47, "RPBE": 0.47}, {"member": "IrSi(011)", "rev-vdW-DF2": 1.12, "r²SCAN+rVV10": 1.26, "optB88-vdW": 1.17, "RPBE": 1.09}, {"member": "MnP-type RhSi(011)", "rev-vdW-DF2": 0.96, "r²SCAN+rVV10": 1.11, "optB88-vdW": 0.94, "RPBE": 0.81}, {"member": "Mo₃Si(110)", "rev-vdW-DF2": 1.0, "r²SCAN+rVV10": 1.11, "optB88-vdW": 0.93, "RPBE": 0.78}, {"member": "Mo₅Si₃(110)", "rev-vdW-DF2": 0.92, "r²SCAN+rVV10": 1.0, "optB88-vdW": 0.92, "RPBE": 0.83}, {"member": "NbSi₂(10-12)", "rev-vdW-DF2": 0.74, "r²SCAN+rVV10": 0.8, "RPBE": 0.57}, {"member": "NiSi(010)", "rev-vdW-DF2": 0.94, "r²SCAN+rVV10": 1.01, "optB88-vdW": 1.01, "RPBE": 0.95}, {"member": "NiSi(111)", "rev-vdW-DF2": 0.56, "r²SCAN+rVV10": 0.64, "optB88-vdW": 0.44, "RPBE": 0.43}, {"member": "NiSi₂(111)", "rev-vdW-DF2": 1.48, "r²SCAN+rVV10": 1.71, "optB88-vdW": 1.52, "RPBE": 1.49}, {"member": "PtSi(011)", "rev-vdW-DF2": 1.42, "r²SCAN+rVV10": 1.58, "optB88-vdW": 1.47, "RPBE": 1.31}, {"member": "ScSi(010)", "note": "The saddle's mode hardly changes the reacting Si–C distance, so it's mainly another motion, such as a turn, a slide or an approach to the slab. Further bonds part past its top.", "rev-vdW-DF2": 0.37, "r²SCAN+rVV10": 0.45, "optB88-vdW": 0.39, "RPBE": 0.44}, {"member": "TaSi₂(10-12)", "note": "In DFT a rough band between a minimum of the reactants and one of the products showed no saddle above both, so the top is the highest minimum on it.", "rev-vdW-DF2": 0.94, "r²SCAN+rVV10": 0.99, "optB88-vdW": 0.85, "RPBE": 0.68}, {"member": "TiSi(210)", "note": "The saddle's mode hardly changes the reacting Si–C distance, so it's mainly another motion, such as a turn, a slide or an approach to the slab. On a rigid slab the saddle has no imaginary mode, so its lowest one is left out of the rates.", "rev-vdW-DF2": 0.33, "r²SCAN+rVV10": 0.4, "optB88-vdW": 0.4, "RPBE": 0.43}, {"member": "Ti₅Si₃(0001)", "note": "cyclo[CH(SiCl2)CHCHCHCH]* has no spin in r²SCAN+rVV10, which would make the slab a stronger magnet. Its energy includes rev-vdW-DF2's change with spin less the clean slab's, of -0.06 eV. cyclo[CH(SiCl2)CHCHCHCH]* had the program's warning on its electronic state: changed order, unconfirmed state. (Cp)* has no spin in r²SCAN+rVV10, which would make the slab a stronger magnet. Its energy includes rev-vdW-DF2's change with spin less the clean slab's, of -0.02 eV. (Cp)* had the program's warning on its electronic state: unconfirmed state. SiCl2* has no spin in r²SCAN+rVV10, which would make the slab a stronger magnet. Its energy includes rev-vdW-DF2's change with spin less the clean slab's, of -0.01 eV. SiCl2* had the program's warning on its electronic state: unconfirmed state. On a rigid slab the saddle has no imaginary mode, so its lowest one is left out of the rates. The top has no spin in r²SCAN+rVV10, which would make the slab a stronger magnet. Its energy includes rev-vdW-DF2's change with spin less the clean slab's, of -0.04 eV. The top had the program's warning on its electronic state: changed order, unconfirmed state. ", "rev-vdW-DF2": 0.12, "r²SCAN+rVV10": 0.15, "optB88-vdW": 0.11, "RPBE": 0.05}, {"member": "ZrSi₂(021)", "rev-vdW-DF2": 0.52, "r²SCAN+rVV10": 0.74, "optB88-vdW": 0.5, "RPBE": 0.39}, {"member": "hexagonal MoSi₂(10-11)", "rev-vdW-DF2": 1.08, "r²SCAN+rVV10": 1.17, "optB88-vdW": 1.08, "RPBE": 0.95}, {"member": "tetragonal MoSi₂(110)", "rev-vdW-DF2": 1.17, "r²SCAN+rVV10": 1.27, "optB88-vdW": 1.01, "RPBE": 0.74}, {"member": "tetragonal MoSi₂(112)", "note": "cyclo[CH(SiCl2)CHCHCHCH]* moves an atom of the slab by 1.02 Å, so it doesn't simply lie on the face as that was cut. (Cp)* moves an atom of the slab by 1.29 Å, so it doesn't simply lie on the face as that was cut.", "rev-vdW-DF2": 1.23, "r²SCAN+rVV10": 1.35, "optB88-vdW": 1.25, "RPBE": 1.1}, {"member": "δ-Ni₂Si(100)", "rev-vdW-DF2": 1.32, "r²SCAN+rVV10": 1.43, "optB88-vdW": 1.23, "RPBE": 1.13}]}]}